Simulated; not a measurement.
{"film": "amorphous In–Ga–Zn oxide (In:Ga:Zn = 10:1:1)", "defect": "one added H", "method": "Plane-wave PAW DFT in VASP 6.6.1, with the potentials In_d, Ga_d_GW, Zn, O and H, at 450 eV, in a periodic amorphous cell of about 72 metal atoms, made self-consistent at the one k-point (¼, ¼, ¼). Each run begins with a rough one in PBEsol, which in a charged cell gives a BRMIX warning, as it starts from neutral atoms. Every run is a single point at a structure that r²SCAN relaxed in our DFT code, in a cell that a learned potential had quenched. A defect's structure is a minimum from a search about one site. It needn't be the lowest there, nor its charge the stable one. The cell has one defect for about 100 O, and a uniform background cancels any charge. Its O are matched to the perfect film's by the least movement, which also names any vacant site, and a distance from the defect is from the nearest of that site and its H. r²SCAN and LAK are meta-GGAs, and HSE06 is a screened hybrid. A quadrupole coupling, as NMR sees it, is C_Q = eQV_zz/h, where V_zz is the largest principal value in size of the electric field gradient at the nucleus, with the atoms at rest and no spin. η is that tensor's asymmetry, from 0 to 1, and near 1 the sign of C_Q means little. Q is 2.85783 for ²H, −25.58 for ¹⁷O, 772 for ¹¹⁵In, 107 for ⁷¹Ga and 122 for ⁶⁷Zn, in mb (Pyykkö, Mol. Phys. 116, 1328, 2018), the last good to 8%. The cores are frozen, so their polarisation is left out. The atoms described are any H, any hydroxyl's O, the nearest metal to any H on metal and, where electrons are trapped, the nearby metal or pair of metals whose spheres gain most s electrons in r²SCAN. Beside an H, those must also match the metals that hold the electrons in our DFT code. If that leaves no O or no metal, the most changed one is added, which is that within 4 Å whose 1s level the defect moves most, up or down. In, Ga and Zn count as bonded to O within 2.65, 2.35 and 2.5 Å, and to H within 2.45, 2.2 and 2.25, and H to O within 1.3.", "film's_making": "The film is modelled by 7 cubic, periodic and stoichiometric cells of 177 atoms, with no surface and no hydrogen of their own. A learned potential cooled each from a melt, at 30 K/ps from 1,900 to 700 K, at no pressure. Most compositions were cooled more slowly, but those like this one then tend to crystallise. 1 more of this film's cells was dropped for beginning to crystallise. r²SCAN relaxed the cells to zero pressure, though a cube keeps a shear stress of about 1 GPa, and aged them: it put a vacancy (neutral, and +2) or a proton at each O, or a hydride beside each metal atom, relaxed, undid that and relaxed again, and kept any form that was over 0.04 eV lower with no O–O or metal–metal bond. A wider search can still find lower ones. A sputtered or ALD film isn't made so, and its structure may differ.", "known_errors": "Against PySCF's r²SCAN with all electrons in 11 small molecules, the gradients at In, Ga and Zn were on average 10 to 12% too small with the usual potentials, and 2 to 4% with semicore ones, which free the next s and p shells. With either they were about 4% too small at O, and 3% too large at H. In four cells of amorphous InGaZnO₄, semicore potentials raised In's by 10%, Ga's by 9% and Zn's by 4%. No value here is corrected for that. In five defects' cells with the usual potentials, a cutoff of 600 eV or four k-points moved an element's in r²SCAN by under 1% on average. No larger cell was tried, and no second code has repeated a film.", "lab_check": "Against seven measured couplings of Zn, Ga and O in crystalline oxides and hydroxides, r²SCAN's median miss was 20%, which misses our bar of 15%, LAK's 20% and HSE06's 18%. r²SCAN's were 20 to 26% too small at three Ga, 43% at the one Zn, and up to 17% too large at three O. With semicore potentials, which we tried afterwards, its median miss was 18%. We found none at In or H, or in a film.", "series": "Quadrupole couplings: added H atoms in amorphous In–Ga–Zn oxide (In:Ga:Zn = 10:1:1)", "cell": {"name": "cell 5, site 167", "atoms_with_no_defect": "In60 Ga6 Zn6 O105", "side_Å": 13.35, "film's_density_g/cm³": 6.57}, "charge": "−1", "hydrogen_is": "H on metal", "atoms_within_4_Å_of_the_defect_or_described_below,_by_their_numbers_in_this_cell,_xyz_in_Å": "H 177: 0.00 0.00 0.00; In 32: 0.22 -1.91 0.07; In 6: -0.96 0.58 1.61; O 167: 0.23 -1.19 2.15; Zn 67: -2.17 -0.08 -1.26; O 93: 0.79 2.10 1.16; O 81: -0.87 -1.62 -1.78; O 99: 1.47 0.14 -2.10; O 108: -2.52 -0.55 0.58; O 100: -1.30 1.49 -1.88; In 26: -0.53 2.90 -0.49; O 139: -1.92 2.50 1.14; O 110: 2.07 -2.65 -0.64; In 2: 0.09 -0.73 -3.51; Ga 64: 1.84 1.88 -2.45; Zn 70: 2.55 1.67 1.98; Zn 69: 1.96 -1.27 3.04; In 3: 3.04 -1.27 -2.07; O 173: -0.39 -3.65 1.37; O 121: -1.20 0.93 3.64; O 97: 0.96 3.38 -1.84", "about_this_form": ["This form came from a search for H on metal, which usually isn't the lowest at this charge: in r²SCAN a hydroxyl beside a metal–metal bond is often lower."], "nuclei": [{"nucleus": "²H of atom 177", "is": "an H on metal", "neighbours_(and_how_many_O_each_metal_has)": "In at 1.92 Å (4 O), In at 1.97 Å (5 O); nearest O at 2.47 and 2.53 Å", "C_Q_MHz": {"r²SCAN": 0.034, "LAK": 0.035, "HSE06": 0.035}, "η": {"r²SCAN": 0.69, "LAK": 0.68, "HSE06": 0.67}}, {"nucleus": "¹⁷O of atom 167", "is": "the most changed O within 4 Å", "neighbours_(and_how_many_O_each_metal_has)": "Zn at 1.95 Å (4 O), In at 2.18 Å (5 O), In at 2.20 Å (4 O), In at 2.20 Å (5 O)", "from_the_defect_Å": 2.47, "in_the_perfect_film": "Zn at 2.03 Å (4 O), In at 2.13 Å (5 O), In at 2.16 Å (5 O), In at 2.37 Å (5 O)", "moved_from_there_Å": 0.41, "in_the_perfect_film_in_r²SCAN": {"C_Q_MHz": 2.44, "η": 0.36}, "C_Q_MHz": {"r²SCAN": -0.89, "LAK": -0.89, "HSE06": -0.86}, "η": {"r²SCAN": 0.87, "LAK": 0.89, "HSE06": 0.88}}, {"nucleus": "¹¹⁵In of atom 32", "is": "the nearest metal to an H on metal", "neighbours": "O at 2.11, 2.17, 2.20 and 2.26 Å; H at 1.92 Å; nearest metal In at 3.16 Å", "from_the_defect_Å": 1.92, "in_the_perfect_film": "O at 2.07, 2.08, 2.13, 2.19 and 2.56 Å; nearest metal In at 3.29 Å", "moved_from_there_Å": 0.41, "in_the_perfect_film_in_r²SCAN": {"C_Q_MHz": 237, "η": 0.37}, "C_Q_MHz": {"r²SCAN": 204, "LAK": 202, "HSE06": 216}, "η": {"r²SCAN": 0.08, "LAK": 0.1, "HSE06": 0.08}}], "other_atoms_within_4_Å": {"columns": "the atom (and its neighbours), its distance from the defect in Å, C_Q in MHz in the perfect film in r²SCAN, the same here in r²SCAN, LAK and HSE06, and η here in r²SCAN", "rows": ["In 6 (5 O and 1 H, was 5 O) 1.97 159 196 194 203 0.84", "Zn 67 (4 O, was 5 O) 2.51 -18.7 -22.8 -23.2 -23.8 0.80", "O 93 (In3Zn) 2.53 -3.07 2.43 -2.20 2.61 0.96", "O 81 (In3Zn) 2.57 -4.30 -3.45 -3.37 -3.54 0.89", "O 99 (In2Ga) 2.57 3.42 4.76 4.56 4.93 0.45", "O 108 (In2Zn) 2.65 -5.97 -5.14 -4.76 -5.49 0.57", "O 100 (In2Zn, was In3Zn) 2.72 -1.82 3.22 2.95 3.41 0.68", "In 26 (6 O) 2.99 181 238 236 250 0.24", "O 139 (In3) 3.35 5.12 5.03 4.59 5.35 0.76", "O 110 (In4) 3.42 -2.66 2.66 2.52 2.77 0.97", "In 2 (5 O, was 6 O) 3.59 -330 -267 -264 -284 0.83", "Ga 64 (4 O) 3.60 -18.3 -18.8 -18.8 -19.6 0.67", "Zn 70 (4 O) 3.64 19.3 21.6 22.0 22.1 0.68", "Zn 69 (4 O) 3.83 19.1 19.6 20.1 19.8 0.68", "In 3 (6 O) 3.89 -199 -169 -168 -180 0.97", "O 173 (In4) 3.92 -2.26 2.76 2.58 2.90 0.77", "O 121 (In3) 3.95 4.64 4.92 4.53 5.20 0.19", "O 97 (In2Ga) 3.97 5.33 5.46 5.03 5.75 0.24"]}, "run_times": ["r²SCAN ground state, with core levels and field gradients, in VASP, 2 runs (177 to 178 atoms): 831 to 919 s each on 16 vCPUs (AMD EPYC).", "LAK ground state, with core levels and field gradients, in VASP (178 atoms): 823 s on 16 vCPUs (AMD EPYC).", "HSE06 ground state, with core levels and field gradients, in VASP (178 atoms): 2,947 s on 16 vCPUs (AMD EPYC)."]}